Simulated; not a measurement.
{"formula": "Zr2N2S", "space_group": "P6_3/mmc", "property": "relaxed structure and formation energy", "method": {"name": "r²SCAN", "program": "dft", "known_error": "On compounds other than oxides and halides in our tests, it missed measured formation enthalpies by 0.06 eV per atom and volumes by 1.6% on average. Its competing phases and elements may have used any of our builds. Put on one zero, their energies agreed within 0.13 meV per atom in nine of ten, but about one magnetic run in fifty ended in another state."}, "notes": ["The hull is built from a list of measured and predicted phases of these elements, in the same method. Most of those were relaxed by a learned potential and then loosely by DFT, which in a few left the potential's cell as it was.", "In our tests the cohesive energies of 22 transition metals missed by 0.4 eV per atom on average, and a compound carries its elements' errors in proportion.", "The formation energy is relative to ω-Zr (lower in r²SCAN than its usual form), N₂ molecules and orthorhombic S₈."], "values": {"formation_energy_eV_per_atom": -1.983, "energy_above_hull_meV_per_atom": 0, "cohesive_energy_eV_per_atom": 6.77, "band_gap_eV": 0.9, "gap_is_direct": false, "least_direct_gap_eV": 1.97, "density_g_per_cm3": 5.52, "volume_Å3_per_atom": 14.58, "magnetic_order": "none", "dimensions_of_bonding": 3, "is_polar": false, "nearest_neighbours_Å": {"Zr–N": 2.13, "Zr–S": 2.83}, "neighbours": {"Zr": "4 N (3 at 2.13 and 1 at 2.19 Å) and 3 S at 2.83 Å", "N": "4 Zr (3 at 2.13 and 1 at 2.19 Å)", "S": "6 Zr at 2.83 Å"}, "shortest_distances_of_other_pairs_Å": {"Zr–Zr": 3.36}, "lowest_mixture_of_other_formulas": [{"formula": "Zr3N4", "space_group": "Pnma", "share_of_atoms": 0.7, "formation_energy_eV_per_atom": -1.806, "structure_is_from": "the Materials Project"}, {"formula": "ZrS2", "space_group": "P-3m1", "share_of_atoms": 0.3, "formation_energy_eV_per_atom": -1.793, "structure_is_from": "the Materials Project"}], "energy_above_that_mixture_meV_per_atom": -181}, "measured": ["Measured at an unlisted temperature: a = 3.611 Å and c = 12.818 Å (Stoltz et al., Journal of the American Chemical Society 125, 4285, 2003; COD 4124514). The relaxed volume is 0.7% larger. In the measured cell, the relaxed fractional coordinates put every atom within 0.17 Å of its measured place.", "Measured on Zr2SN2 (P63/mmc): optical gap 2.9 eV (film, nanostructure, 99 nm, ellipsometry).", "Measured: volume 14.47 Å³/atom (diffraction)."], "structure": {"cell": {"a": 3.617, "c": 12.87}, "sites": [["Zr", "4f", "1/3", "2/3", 0.1021], ["N", "4f", "1/3", "2/3", 0.5677], ["S", "2b", 0, 0, 0.25]], "relaxed_in": "r²SCAN", "before_relaxation": {"source": "a measured one from the Crystallography Open Database", "space_group": "P6_3/mmc", "cell": {"a": 3.611, "c": 12.818}, "sites": [["Zr", "4f", "1/3", "2/3", 0.1025], ["N", "4f", "1/3", "2/3", 0.5809], ["S", "2b", 0, 0, 0.25]]}}, "notes_on_the_results": {"notes": ["DFT reaches this structure both by itself and after a learned potential has taken the relaxation's first steps. No distortion of lower symmetry was looked for, except any that an order of spins or orbitals brings, so the crystal may be unstable against one.", "Through its 4 N and 3 S, Zr shares a face with 1 Zr, edges with 9 Zr, and corners with 6 Zr.", "Another structure of this formula, a measured one (COD 4124522) in space group P-3m1, lies 11 meV per atom above the crystal.", "The relaxed crystal is itself among the listed phases, one from the Materials Project, and the Materials Project or the COD lists a sample in its space group.", "No moments survive from a start with parallel spins.", "The band gap is indirect, from Γ to K. The least direct gap lies at K.", "At its size, the gap in r²SCAN is typically 20 to 40% too narrow, by our tests, and can be under half the real one."]}, "run_times": {"relaxation_and_ground_state": ["r²SCAN single point, 3 runs (10 atoms): from 8 s to 9 s (both of those: 98 k-points, spin-polarised) on 4 vCPUs (AMD EPYC), summing to 25 s.", "r²SCAN relaxation, 2 runs (10 atoms, 98 k-points): 9 s (5 steps) and 11 s (6 steps) on 4 vCPUs (AMD EPYC).", "r²SCAN single point with band energies, 2 runs (10 atoms, 98 k-points): 7 s (bands at 6 k-points) and 11 s (bands at 58 k-points) on 4 vCPUs (AMD EPYC).", "Together these used 4.2 vCPU-minutes."]}}